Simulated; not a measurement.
{"formula": "InSb3S6", "space_group": "Cmc2_1", "property": "band gap under pressure", "method": {"name": "r²SCAN+rVV10, from cells of slightly less and more volume with the shape and atoms relaxed, at 0 K", "program": "dft", "known_error": "In our tests of r²SCAN on nine mostly stiff crystals without moments, the gap's dE/d ln V was on average 1.0 eV from the measured one and its dE/dP 7 meV per GPa, though a soft crystal's error per GPa can be many times that."}, "notes": ["Its molecules, chains or layers are only weakly bound to one another, so the modulus, and any slope per GPa, is rough.", "The slopes leave out spin–orbit coupling, which can change them.", "The remaining notes are on the crystal's structure and ground state.", "The gap in r²SCAN+rVV10 is typically 20 to 30% too narrow, by our tests."], "caution": "Some of these results are doubtful; see the notes after them.", "structure": {"cell": {"a": 11.23, "b": 13.914, "c": 6.685}, "sites": [["In", "4a", 0, 0.2191, 0], ["Sb", "4a", 0, 0.3862, 0.4744], ["Sb", "8b", 0.1842, 0.1175, 0.3805], ["S", "4a", 0, 0.0547, 0.1574], ["S", "4a", 0, 0.2243, 0.6381], ["S", "8b", 0.1585, 0.4633, 0.6874], ["S", "8b", 0.1765, 0.2737, 0.1922]], "relaxed_in": "r²SCAN+rVV10", "starting_structure": "a calculated one from the Alexandria database"}, "values": {"gap_slope_with_pressure_meV_per_GPa": -16.2, "gap_slope_with_log_volume_eV": 0.33, "least_direct_gap_slope_with_log_volume_eV": 0.31, "hydrostatic_bulk_modulus_GPa": 20.1}, "ground_state": {"method": "r²SCAN+rVV10", "program": "dft", "energy_above_hull_meV_per_atom": 107, "band_gap_eV": 1.6, "band_gap_with_spin_orbit_eV": 1.52, "magnetic_order": "none"}, "notes_on_the_results": {"notes": ["With 2% less and more volume (steps of 0.02 in ln V), and the shape and atoms relaxed, the pressure changes by +0.43 and −0.37 GPa, which is a bulk modulus of 20.1 GPa. Each 1% of volume changes a by 0.18%, b by 0.49% and c by 0.32%.", "The r²SCAN+rVV10 gap changes by −6 meV when squeezed and by +7 meV when stretched, so dE/d ln V is 0.33 eV and dE/dP is −16.2 meV per GPa.", "The least direct gap changes by −7 meV when squeezed and by +5 meV when stretched, so its dE/d ln V is 0.31 eV and its dE/dP is −15.3 meV per GPa.", "Its elastic constants didn't settle whether the structure is mechanically stable, and these results are for it with its symmetry kept.", "A slope of under 1 eV in the volume is within the method's error, so even its sign is unsure."]}, "run_times": {"this_property": ["r²SCAN+rVV10 relaxation in a fixed cell, 8 runs (20 atoms, 90 k-points): from 27 s (4 steps) to 72 s (8 steps) on 16 vCPUs (AMD EPYC), summing to 6.3 min.", "r²SCAN+rVV10 single point with band energies, 3 runs (20 atoms, 16 k-points, bands at 26 k-points): 13 to 14 s each on 16 vCPUs (AMD EPYC), summing to 41 s.", "Together these used 1.9 vCPU-hours."]}}